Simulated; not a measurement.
{"formula": "CaC2", "space_group": "C2/m", "property": "Bader charges", "method": {"name": "r²SCAN, with Bader's analysis of the density", "program": "our DFT code", "known_error": "In our tests on over 100 crystals, our DFT code's and VASP's mean charges of an element differed by 0.01 e in the median, and by about 0.3 e at most, in perchlorates, where our DFT code's match a calculation with all the electrons."}, "notes": ["A Bader charge is not an oxidation state: in a salt it's usually smaller, and in an alloy it also counts how the atoms share the space.", "Our own script averages the atoms' charges, and gives any maximum of the density on a bond between two like atoms of a non-metal or metalloid to those atoms.", "The remaining notes are on the crystal's structure and ground state.", "The gap in r²SCAN is typically 20 to 30% too narrow, by our tests."], "values": {"mean_charges_e": {"Ca": 1.57, "C": -0.79}, "mean_basin_volumes_Å3": {"Ca": 13.0, "C": 17.7}}, "structure": {"cell": {"a": 7.172, "b": 3.824, "c": 7.393, "beta": 107.03}, "sites": [["Ca", "4i", 0.2033, 0, 0.2465], ["C", "4i", 0.0792, 0, 0.5641], ["C", "4i", 0.4516, 0, 0.058]], "relaxed_in": "r²SCAN", "starting_structure": "a calculated one from the Materials Project"}, "ground_state": {"method": "r²SCAN", "program": "our DFT code", "energy_above_hull_meV_per_atom": 90, "magnetic_order": "none"}, "run_times": {"this_property": ["Our DFT code, r²SCAN single point with Bader charges (6 atoms, 400 k-points): 8 s on 4 vCPUs (AMD EPYC)."]}}